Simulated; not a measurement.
{"formula": "V4Ga2CN", "space_group": "P-3m1", "property": "electric field gradients and quadrupole couplings", "method": {"name": "r²SCAN", "program": "dft", "known_error": "In our tests on 74 crystals, 83 quadrupole couplings of various elements lay typically 10% from the measured ones, and within 25% four times in five, though small ones can be far off."}, "notes": ["The gradients are for atoms at rest. Vzz is the tensor's principal value of largest size. A coupling is the size of eQVzz/h, for the isotope's tabulated quadrupole moment Q (Stone, IAEA, INDC(NDS)-0833, 2021). A site's number counts its element's sites in the structure's order."], "caution": "Some of these results are doubtful; see the notes after them.", "structure": {"cell": {"a": 2.904, "c": 12.742}, "sites": [["V", "2d", "1/3", "2/3", 0.0868], ["V", "2d", "1/3", "2/3", 0.4154], ["Ga", "2d", "1/3", "2/3", 0.7489], ["C", "1a", 0, 0, 0], ["N", "1b", 0, 0, 0.5]], "relaxed_in": "r²SCAN", "starting_structure": "a calculated one, made by putting other elements into a structure from the Materials Project or the Crystallography Open Database and relaxing it with the learned potential PET-OMat"}, "values": {"sites": {"V1": {"Vzz_1e21_V_per_m2": 1.35, "asymmetry": 0.0, "isotope": "51V", "quadrupole_coupling_size_MHz": 1.7, "highest_NQR_line_MHz": 0.365}, "V2": {"Vzz_1e21_V_per_m2": -0.29, "asymmetry": 0.0, "isotope": "51V", "quadrupole_coupling_size_MHz": 0.361, "highest_NQR_line_MHz": 0.077}, "Ga": {"Vzz_1e21_V_per_m2": -12.9, "asymmetry": 0.0, "Vzz_axis": "along c", "isotope": "69Ga", "quadrupole_coupling_size_MHz": 53.4, "highest_NQR_line_MHz": 26.7}, "C": {"Vzz_1e21_V_per_m2": 0.11, "asymmetry": 0.0}, "N": {"Vzz_1e21_V_per_m2": -0.02}}}, "ground_state": {"method": "r²SCAN", "program": "dft", "energy_above_hull_meV_per_atom": 5, "magnetic_order": "none"}, "notes_on_the_results": {"notes": ["By Löwdin's projections, Ga's p orbital along the axis of Vzz holds 1.04 electrons, and the two across it 0.68 each on average. These counts move charge from anions to cations, so they compare only between sites with like neighbours, and to about 0.03 electron. In our tests such counts followed large changes of a gradient, but not always those of about 10%.", "At V1, V2, C and N, a coarser mesh of k-points may change the gradient by up to a quarter, or by 0.04 × 10²¹ V/m² where it is small.", "At N the asymmetry comes out as 0.00, and 14N's coupling and highest NQR line as 0.0078 and 0.0059 MHz. Only Vzz is given as a value, and it shows only that the gradient is near zero, since in a metal so small a one may be mostly the k-mesh's noise."]}, "run_times": {"this_property": ["r²SCAN single point with electric field gradients, 2 runs (8 atoms): 9 s (2,420 k-points) and 14 s (4,500 k-points) on 16 vCPUs (AMD EPYC).", "r²SCAN single point (8 atoms, 972 k-points): 17 s on 4 vCPUs (AMD EPYC).", "Together these used 7.3 vCPU-minutes."]}}